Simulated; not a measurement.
{"formula": "Y3GaSi", "space_group": "Cmmm", "property": "optical response and colour of a metal", "method": {"name": "r²SCAN", "program": "dft", "known_error": "In our tests on 21 metals, its reflectance near 633 nm missed the measured one by 4 percentage points in the median, but by 19 to 28 in copper, TiN and AuAl₂, and in an earlier test by 38 in VN."}, "notes": ["The spectrum is that of independent particles, without local fields or spin–orbit coupling. The free electrons' damping isn't calculated, but taken as 0.1 eV. The transitions between bands are smeared by 0.1 eV, and their lifetimes, which would smooth peaks and dips, are left out.", "A reflectance is a flat surface's at normal incidence, and the colour is that of its mirror reflection in daylight. They and ε are means over polarisations. The film is free-standing and has that mean ε, and the sunlight is AM1.5G. The sphere is far smaller than the wavelength, and a value for a range is a mean over photon energy.", "The lowest plasmon is taken as the first energy at which ε₁ rises through zero with an ε₂ under 2, or under 5 if that zero is sharp. The strongest peak of energy loss can lie far higher. Over 8 eV ε₁ often grazes zero, so the plasmon can be many eV wide, and another zero could have counted. Its energy hasn't been tested against measurement."], "structure": {"cell": {"a": 10.629, "b": 10.754, "c": 4.304}, "sites": [["Y", "4e", 0.25, 0.25, 0], ["Y", "4h", 0.1801, 0, 0.5], ["Y", "4j", 0, 0.3276, 0.5], ["Ga", "4i", 0, 0.1197, 0], ["Si", "4g", 0.3853, 0, 0]], "relaxed_in": "r²SCAN", "starting_structure": "a calculated one, made by putting other elements into a structure from the Materials Project or the Crystallography Open Database and relaxing it with the learned potential PET-OMat"}, "values": {"unscreened_plasma_energy_of_free_electrons_eV": 1.7, "least_unscreened_plasma_energy_over_polarisations_eV": 1.48, "polarisation_of_plasmon_and_onset": "along a", "lowest_plasmon_eV": 13.77, "interband_onset_eV": null, "reflectance_percent": {"450 nm": 38, "550 nm": 52, "633 nm": 56, "650 nm": 56}, "permittivity_at_633_nm": {"ε1": -4.3, "ε2": 15}, "interband_ε2": {"0.5 eV": 47, "0.75 eV": 37, "1 eV": 32, "1.25 eV": 30, "1.5 eV": 26, "2 eV": 15, "3 eV": 8.9, "5 eV": 9.0}, "plasmonic_quality_−ε1/ε2_at_633_nm": 0.28, "colour_CIELAB": {"L*": 77, "a*": -1, "b*": 14, "C*": 14}, "sunlight_absorbed_by_an_opaque_piece_percent": 47, "daylight_through_a_10_nm_film_percent": 35, "width_of_hyperbolic_range_eV": 0.0, "absorption_of_a_small_sphere_in_water_um2_per_um3": {"400 to 700 nm": 21, "700 to 1350 nm": 5.1}, "mean_interband_ε2_from_800_to_2500_nm": 33}, "ground_state": {"method": "r²SCAN", "program": "dft", "energy_above_hull_meV_per_atom": 31, "magnetic_order": "none"}, "notes_on_the_results": {"notes": ["The free electrons' plasma energy is 1.70 eV (2.0 along a, 1.5 along b and 1.5 along c). The plasmon is given for light polarised along a, where the crystal conducts best. That polarisation's ε₁ first rises through zero at 0.18 eV, but with an ε₂ of 109 that is too damped to count as a plasmon. The lowest zero that is sharp, or has little loss, is the plasmon at 13.77 eV.", "For light polarised along a, the ε₂ of the transitions between bands is already over 1 at 0.3 eV, the lowest energy that is looked at, so no onset is given. A clear window, in which it stays under 1 just above the plasmon, is looked for only where the plasmon lies under 5 eV.", "At 633 nm, by axis, ε is −9.5 + 16i along a, −7.5 + 18i along b and 4.3 + 12i along c. Depending on the polarisation, it reflects 64% along a, 62% along b and 41% along c, a contrast of 24 points by the unrounded values.", "The absorption of a small sphere of it in water has no strong, clear peak between 0.5 and 5 eV, but rises to 46 μm² per μm³ by 5 eV. The sphere's plasmon needs ε₁ near −3.5 and a small ε₂.", "From 1.12 eV to 2.89 eV, ε₁ is negative for one polarisation and positive for another, and that is the widest of several such stretches. But to count as hyperbolic it has to be larger in size than ε₂ in both, and no such range is 0.05 eV wide. Within that stretch it comes nearest at 2.04 eV, where ε is −7.6 + 14i along a, −7.1 + 15i along b and 5.2 + 13i along c."]}, "run_times": {"this_property": ["r²SCAN single point with independent-particle optics (10 atoms, 224 k-points, 112-point k-mesh for the optics, 150 bands, k·p interpolation between the k-points): 83 s on 4 vCPUs (AMD EPYC)."]}}